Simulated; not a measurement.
{"formula": "LiCl", "space_group": "Fm-3m", "property": "an insulator's quasiparticle gap, as photoemission measures it", "method": {"name": "G₀W₀, starting from the crystal as relaxed in r²SCAN", "program": "dft", "settings": {"start": "PBE"}, "as_run": ["G₀W₀ from PBE, by the DFT code, on the structure that r²SCAN relaxed in the DFT code, with the screening's full dependence on frequency and without spin–orbit coupling or phonons."], "by_quantity": ["band gap, least direct gap: G₀W₀ from PBE"], "in_general": "One step of many-body perturbation theory corrects a starting functional's band edges for screened exchange and correlation. Excitons, phonons and spin–orbit coupling, which usually lower absorption edges, are left out. Started from r²SCAN it averaged 0.1 eV above 24 simple solids' measured gaps, and started from HSE06 0.3, scattering by 0.2. From r²SCAN, shallow filled d levels left gaps too narrow, by 1.4 eV in CuCl and 0.5 in ZnO, probably partly because our basis is incomplete. The DFT code calculates the quasiparticle levels. Our own scripts extrapolate them in plane waves and k-points, interpolate the corrections onto the crystal's denser bands, and for heavy atoms may estimate spin–orbit coupling from its effect in r²SCAN.", "caveats": ["One step of GW depends on its start. From PBE it usually leaves gaps too narrow, most with shallow filled d levels, or where it more than doubles PBE's gap."]}, "notes": ["G₀W₀ from PBE, by the DFT code, on the structure that r²SCAN relaxed in the DFT code, with the screening's full dependence on frequency and without spin–orbit coupling or phonons."], "caution": "Some of these results are doubtful; see the notes after them.", "structure": {"cell": {"a": 5.113}, "sites": [["Li", "4a", 0, 0, 0], ["Cl", "4b", 0.5, 0.5, 0.5]], "relaxed_in": "r²SCAN", "starting_structure": "a measured one from the Crystallography Open Database"}, "values": {"band_gap_by_G₀W₀_from_PBE_in_eV": 9.11, "least_direct_gap_by_G₀W₀_from_PBE_in_eV": 9.11, "excess_of_the_least_direct_gap_over_the_band_gap_by_G₀W₀_from_PBE_in_eV": 0}, "notes_on_the_results": {"notes": ["Band gap by G₀W₀: 9.11 eV, direct, at Γ. Other k-points, in another valley or along a flat band, lie so near an edge in energy that whether the gap is direct is too close to tell. Taken at face value, the valence band is about as high at a point near k = (0.17, 0.17, 0) as at Γ. Here k is in the reciprocal axes of the conventional cell.", "In PBE, G₀W₀'s two edge states lie 6.39 eV apart. With bare exact exchange in place of PBE's exchange and correlation they would lie 15.0 eV apart, so screening takes back 5.9 eV. The quasiparticles' weights Z are 0.80 at the top and 0.85 at the bottom.", "Convergence: 128 k-points, with the screening and the empty bands cut off at 100 eV, give an unconverged 8.78 eV. Extrapolating the mesh, from 64 and 128 points, changes that by 0.00 eV. Extrapolating the basis, by runs with harder PAW files and cutoffs of up to 600 eV on a coarser mesh, changes it by +0.32 eV. The numerical error is about ±0.06 eV, mostly from the basis."], "on_the_method": {"caveats": ["The numerical error is about ±0.06 eV, mostly from the basis."], "uncertainty_of_the_calculation": {"band gap": "0.06 eV"}}}, "run_times": {"this_calculation": ["G₀W₀@PBE quasiparticle energies with their ground state, 6 runs (2 atoms): from 2 s (16 k-points, 81 bands, 100 eV screening cutoff) to 67 s (16 k-points, 1,120 bands, 600 eV screening cutoff) on 4 vCPUs (AMD EPYC), summing to 1.9 min.", "r²SCAN single point with band energies (2 atoms, 7×7×7 k-mesh, bands at 5 k-points): 1 s on 4 vCPUs (Intel Xeon).", "Together these used 7.5 vCPU-minutes."]}}